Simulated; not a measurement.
{"formula": "Ni6CuZn2", "space_group": "C2/m", "property": "magnetocrystalline anisotropy and orbital moments", "method": {"name": "r²SCAN with spin–orbit coupling, in the projected form, by second variation, summed by tetrahedra, without the spins' canting", "program": "dft", "known_error": "On 20 ferromagnetic metals in our tests, given their measured structures and orders, it had the measured easy direction for 16 and the anisotropy constant within a factor of two for 10, but another order can reverse its sign. r²SCAN has no unique form for spins that can tilt. On 60 random magnets with small cells, in the DFT code but with smearing, older PAW data and coarser k-meshes, the spin–orbit part in its multicollinear form, which we trust less, differed from the projected form's by a median of 21%, and had the other sign for 6."}, "notes": ["The anisotropy field is 2K/M, the magnetic hardness is √(K/μ₀M²), and the bound on the energy product is for a coercivity as large as that field.", "The anisotropy is for 0 K, and includes the dipolar energy. We haven't tested the orbital moments against measurements.", "An element's sites are numbered as they come in the structure.", "The remaining notes are on the crystal's structure and ground state.", "r²SCAN can give a metal moments that are too large, or that the real one lacks, and can choose the wrong order."], "caution": "The crystal's structure or ground state is in some doubt; see the notes after the results.", "values": {"anisotropy_constant_MJ_per_m3": 0.32, "anisotropy_energy_meV_per_magnetic_atom": 0.049, "easy_axis": "[1 0 −0.07]", "hard_axis": "[0.34 0 1]", "direction_is_clear_of_the_k_point_error": true, "anisotropy_field_T": 3.6, "magnetic_hardness_parameter": 2.83, "bound_on_the_energy_product_kJ_per_m3": 10, "spin_magnetisation_T": 0.22, "orbital_moments_μB": {"spins along [1 0 −0.07]": {"Ni1": 0.027, "Ni2": 0.012, "Ni3": 0.039}, "spins along b": {"Ni1": 0.023, "Ni2": 0.011, "Ni3": 0.039}}}, "structure": {"cell": {"a": 7.813, "b": 3.564, "c": 7.468, "beta": 107.31}, "sites": [["Ni", "4i", 0.0029, 0, 0.3389], ["Ni", "4i", 0.3352, 0, 0.1141], ["Ni", "4i", 0.3378, 0, 0.4466], ["Cu", "2a", 0, 0, 0], ["Zn", "4i", 0.3301, 0, 0.777]], "relaxed_in": "r²SCAN", "starting_structure": "a calculated one from the Alexandria database"}, "ground_state": {"method": "r²SCAN", "program": "dft", "energy_above_hull_meV_per_atom": 28, "magnetic_order": "ferromagnetic", "kind_of_order_is_decided_in_this_method": false}, "notes_on_the_results": {"notes": ["Spin–orbit coupling is added to the collinear state by second variation. In r²SCAN the spin moments within atomic spheres are Ni1 0.38, Ni2 0.15, Ni3 0.58 μB.", "The easiest direction is [1 0 −0.07]. Spins along b cost 0.049 meV per magnetic atom more, and along [0.34 0 1], the hardest, 0.051. The barrier between the first two is K = 0.320 MJ/m³, to within about 0.024 from the k-points and how they are summed.", "In meV per magnetic atom, the energy along b less that along [1 0 −0.07] is made of +0.043 from spin–orbit coupling in second variation with smearing, +0.006 from removing the smearing and +0.000 from the dipolar fields between the atoms (without a sample's shape). Half the change in each element's spin–orbit energy is Ni +0.045, Cu −0.002, Zn +0.000. That splits what two elements cause together equally between them, and would add up to the first part if second order were exact.", "Orbital moments are means over a site's atoms, projected on orthogonalised (Löwdin) atomic orbitals, in second variation, and positive where parallel to the atom's spin.", "The dipolar part is summed over the spin density of the run without spin–orbit coupling. It leaves out each atom's field on itself, taking an atom to be all the points that lie nearest to it.", "In its projected form, r²SCAN sees the spin density only along the direction that is being tested, so a tilt of the spins away from that direction has no exchange field. Symmetry lets the spins cant when they lie along some of these directions. The projected form leaves out the energy of that canting, which can exceed the whole anisotropy, and reverse its sign.", "The finest k-mesh has 4,320 points. The directions' energies are summed on it by tetrahedra, which have no smearing but converge more slowly with the k-mesh. The density, the spin and orbital moments and the elements' shares have a Gaussian smearing of 0.1 eV. The PAW data and the cutoff, of 528 eV, are the defaults of the DFT code.", "The remaining notes are on the crystal's structure and ground state.", "The magnetic order is undecided, since the lowest states are too close to rank with confidence."]}, "run_times": {"this_property": ["r²SCAN single point (9 atoms, 540 k-points, spin-polarised): 26 s on 8 vCPUs (Intel Xeon).", "NumPy and SciPy, dipolar sum over the spin density: 3 s on 8 vCPUs (Intel Xeon).", "r²SCAN single point with force-theorem magnetic anisotropy, continued from the converged state (9 atoms, 540 k-points, 4,320-point k-mesh for the non-self-consistent bands, spin-polarised): 5.1 min on 8 vCPUs (Intel Xeon).", "Together these used 45 vCPU-minutes."]}}